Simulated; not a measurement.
{"formula": "PbCdOF2", "space_group": "Cmcm", "property": "effective masses", "method": {"name": "r²SCAN+rVV10 without spin–orbit coupling or phonons, as the bare bands' conductivity masses, averaged over each edge's carriers at 300 K", "program": "The DFT code and BoltzTraP2 26.3.1", "known_error": "In our tests against HSE06 with spin–orbit coupling, r²SCAN's mean masses were 8% off for the electrons of 12 semiconductors and 13% off for the holes of nine, which were mostly too light."}, "notes": ["The layers lie in the ac plane.", "By the lengths of its bonds it only just counts as layered, so the mass within its layers needn't be that of separate sheets.", "A carrier's mass is the harmonic mean over directions.", "The distance to the next band is the least at one k-point, among the states within 0.1 eV of the edge.", "Spin–orbit coupling on its heavy atoms can change the masses markedly.", "Coordinates of k are in the reciprocal axes of the conventional cell.", "The remaining notes are on the crystal's structure and ground state.", "The gap of an oxide of Zn, Cd, In or tetravalent Sn in r²SCAN+rVV10 is often half the real one."], "structure": {"cell": {"a": 3.593, "b": 10.961, "c": 7.83}, "sites": [["Pb", "4c", 0, 0.2793, 0.25], ["Cd", "4a", 0, 0, 0], ["O", "4c", 0, 0.9145, 0.25], ["F", "8f", 0, 0.3643, 0.5403]], "relaxed_in": "r²SCAN+rVV10", "starting_structure": "a calculated one from the Alexandria database"}, "values": {"electron_mass_mₑ": 0.41, "electron_masses_by_direction_mₑ": {"along b": 0.35, "along a": 0.41, "along c": 0.48}, "electron_mass_within_layers_mₑ": 0.44, "electron_density_of_states_mass_mₑ": 0.4, "effective_density_of_conduction_states_at_300_K_per_cm3": 6.5e+18, "conduction_bottom_at": "zone-boundary point k = (0, 1, 0)", "distance_to_the_next_conduction_band_eV": 1.72, "hole_mass_mₑ": 1.8, "hole_masses_by_direction_mₑ": {"along b": 1.0, "along c": 3.1, "along a": 3.2}, "hole_mass_within_layers_mₑ": 3.1, "hole_density_of_states_mass_mₑ": 2.2, "effective_density_of_valence_states_at_300_K_per_cm3": 8.2e+19, "valence_top_at": "zone-boundary point k = (0, 1, 0)", "distance_to_the_next_valence_band_eV": 0.22}, "ground_state": {"method": "r²SCAN+rVV10", "program": "dft", "energy_above_hull_meV_per_atom": 14, "magnetic_order": "none"}, "run_times": {"this_property": ["r²SCAN+rVV10 single point with band energies (10 atoms, 81 k-points, bands at 81 k-points): 6 s on 4 vCPUs (AMD EPYC).", "r²SCAN+rVV10 single point with band energies, 4 runs (10 atoms, 81 k-points): from 5 s (bands at 320 k-points) to 21 s (bands at 107 k-points) on 16 vCPUs, summing to 47 s.", "BoltzTraP2, band interpolation and Boltzmann transport (10 atoms, 3 bands, 304 irreducible k-points): 5 s on 4 vCPUs (AMD EPYC).", "Together these used 13 vCPU-minutes."]}}